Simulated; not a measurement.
{"formula": "TlPuS2", "space_group": "R-3m", "property": "relaxed structure and formation energy", "method": {"name": "r²SCAN+rVV10", "program": "dft", "known_error": "On compounds of Pa to Cm in our tests, with or without rVV10, it missed over 50 measured formation enthalpies by 0.07 to 0.08 eV per atom and 147 volumes by 2.2% on average."}, "notes": ["A learned potential took the relaxation's first steps, and DFT finished it. No distortion of lower symmetry was looked for, except any that an order of spins or orbitals brings, so the crystal may be unstable against one.", "The values with spin–orbit coupling rest on a further run, with no atom moved and the spins started along c. All the others leave it out. With Pa to Cm we haven't tested the coupling's effect on the formation energy against measurement, and it can differ much between functionals and between programs.", "The hull is built from a list of measured and predicted phases of these elements, in the same method. Most of those were relaxed by a learned potential and then loosely by DFT, which in a few left the potential's cell as it was.", "In our tests the cohesive energies of Th to Cm missed by up to 1 eV per atom.", "Without spin–orbit coupling, which lowers free atoms of Tl, Pb, Bi and Po, the cohesive energy is too high.", "The density takes Pu's mass number as 244.", "Our list of phases has no other structure of this formula, so none was compared.", "A partly filled 5f shell has several states in r²SCAN, and a calculation can end in one that is up to 0.1 eV per atom above the lowest, with another gap and another ranking of the magnetic orders.", "The moments on plutonium are the spins alone, without the orbital moment, which opposes the spin and is usually as large or larger. The real moments on plutonium, and their order, may be quite different, or they may vanish. With five 5f electrons plutonium's real moment is about 1 μB at most, and with six it is zero, so a larger spin here doesn't mean a larger real moment.", "Plutonium has no stable isotope, so this crystal is radioactive.", "r²SCAN+rVV10 can choose the wrong magnetic order, or give one to a crystal that really has none."], "caution": "Some of these results are doubtful; see the notes after them.", "values": {"formation_energy_eV_per_atom": -1.517, "energy_above_hull_meV_per_atom": 0, "cohesive_energy_eV_per_atom": 4.57, "band_gap_eV": 0.35, "gap_is_direct": false, "least_direct_gap_eV": 0.78, "density_g_per_cm3": 7.9, "volume_Å3_per_atom": 26.94, "magnetic_order": "antiferromagnetic", "kind_of_order_is_decided_in_this_method": false, "net_moment_μB_per_formula_unit": 0.0, "formation_energy_with_spin_orbit_eV_per_atom": -1.463, "band_gap_with_spin_orbit_eV": 0.38, "dimensions_of_bonding": 3, "is_polar": false, "nearest_neighbours_Å": {"Pu–S": 2.8, "Tl–S": 3.23}, "neighbours": {"Tl": "6 S at 3.23 Å [TlS₆ octahedron, angles 79 to 101°]", "Pu": "6 S at 2.80 Å [PuS₆ octahedron, angles 85 to 95°]", "S": "3 Pu at 2.80 Å and 3 Tl at 3.23 Å"}, "lowest_mixture_of_other_formulas": [{"formula": "Tl3PuS3", "space_group": "P2_1/m", "share_of_atoms": 0.583, "formation_energy_eV_per_atom": -1.05, "structure_is_from": "Alexandria"}, {"formula": "Pu2S3", "space_group": "Pnma", "share_of_atoms": 0.417, "formation_energy_eV_per_atom": -2.157, "structure_is_by_analogy": true}], "energy_above_that_mixture_meV_per_atom": -6}, "structure": {"cell": {"a": 4.114, "c": 22.06}, "sites": [["Tl", "3a", 0, 0, 0], ["Pu", "3b", 0, 0, 0.5], ["S", "6c", 0, 0, 0.2339]], "relaxed_in": "r²SCAN+rVV10", "before_relaxation": {"source": "a calculated one from the Alexandria database", "space_group": "R-3m", "cell": {"a": 4.082, "c": 22.33}, "sites": [["Tl", "3a", 0, 0, 0], ["Pu", "3b", 0, 0, 0.5], ["S", "6c", 0, 0, 0.2314]]}}, "notes_on_the_results": {"notes": ["Through its 6 S, Tl shares edges with 6 Tl and 6 Pu, and corners with 6 Pu. Through its 6 S, Pu shares edges with 6 Tl and 6 Pu, and corners with 6 Tl.", "The formation energy is relative to hcp Tl, distorted δ-Pu (not its usual form, antiferromagnetic in r²SCAN+rVV10, unlike the real metal) and orthorhombic S₈.", "The relaxed crystal is itself among the listed phases, one from Alexandria.", "The magnetic order is undecided, since the lowest states are too close to rank with confidence.", "A distortion to a lower symmetry strains the crystal by up to 0.8%, which is averaged out in the structure that is given.", "Its gap is called direct or indirect in the zone of the magnetic cell, which is twice as large as the crystal's primitive cell and folds its bands. r²SCAN puts the filled 5f levels of plutonium too high and the empty ones too low, so the real gap may be much wider than r²SCAN's.", "Spin–orbit coupling changes the gap by at most a third, and on average narrows the direct gaps by under a third of the least one, so the bands are taken not to be inverted by it."]}, "run_times": {"relaxation_and_ground_state": ["The learned potential PET-OMat, first guess at the structure, which DFT may not use (4 atoms): 9 s on 4 vCPUs (Intel Xeon).", "r²SCAN+rVV10 single point, 13 runs (spin-polarised): from 23 s (4 atoms, 108 k-points, light settings) to 80 s (4 atoms, 324 k-points, light settings) on 4 vCPUs, summing to 9.6 min.", "r²SCAN+rVV10 single point, 8 runs (spin-polarised): from 13 s (8 atoms, 200 k-points, light settings) to 58 s (16 atoms, 108 k-points, light settings) on 16 vCPUs, summing to 3.6 min.", "r²SCAN+rVV10 relaxation, 9 runs (spin-polarised): from 32 s (8 atoms, 256 k-points, 2 steps) to 2.9 min (8 atoms, 96 k-points, 8 steps) on 16 vCPUs, summing to 15 min.", "r²SCAN+rVV10 single point with band energies, 2 runs (8 atoms, 200 k-points, spin-polarised): 53 s (bands at 53 k-points) and 74 s (bands at 175 k-points) on 16 vCPUs.", "r²SCAN+rVV10 single point with band energies (8 atoms, 64 k-points, bands at 12 k-points, spin-polarised): 59 s on 4 vCPUs (AMD EPYC).", "r²SCAN+rVV10+SOC single point with band energies, 2 runs (8 atoms, 64 k-points): 1.8 min (bands at 12 k-points) and 4.9 min (with a search for the band edges over many further k-points) on 16 vCPUs (AMD EPYC).", "Together these used 8.2 vCPU-hours."]}}